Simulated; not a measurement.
{"formula": "KBa2Zn3F12", "space_group": "R-3m", "property": "magnetic ground state among collinear orders", "method": {"name": "r²SCAN", "program": "dft", "known_error": "On oxides and halides that come out as metals without a U in our tests, it told rightly whether a magnet has a net moment or is an antiferromagnet in 25 of 44, and gave moments to 32 of 38 that have no magnetic order. Its competing phases and elements may have used any of our builds. Put on one zero, their energies agreed within 0.13 meV per atom in nine of ten, but about one magnetic run in fifty ended in another state."}, "notes": ["The moments are spins alone, and a site's is that within a sphere whose radius is about 0.4 of its atom's shortest bond.", "A label such as F1 counts that element's sites, in the structure's order.", "Without a U, r²SCAN can turn an insulating oxide or halide with moments into a metal.", "r²SCAN can give a metal moments that are too large, or that the real one lacks, and can choose the wrong order."], "caution": "Some of these results are doubtful; see the notes after them.", "values": {"magnetic_order": "ferromagnetic", "kind_of_order_is_decided_in_this_method": false, "net_moment_μB_per_formula_unit": 1.0, "magnetisation_T": 0.044, "site_moments_μB": {"Zn": 0.12, "F1": 0.05, "F2": 0.06}, "spin_polarisation_at_fermi_level_percent": -100, "whole_band_gap_of_the_insulating_spin_eV": 6.11, "list_of_orders": [{"order": "parallel spins", "energy_meV_per_magnetic_atom": 0}, {"order": "no moments", "energy_meV_per_magnetic_atom": 21}]}, "structure": {"cell": {"a": 7.338, "c": 16.892}, "sites": [["K", "3a", 0, 0, 0], ["Ba", "6c", 0, 0, 0.3873], ["Zn", "9d", 0.5, 0, 0.5], ["F", "18h", 0.1349, 0.8651, 0.7212], ["F", "18h", 0.138, 0.862, 0.1423]], "relaxed_in": "r²SCAN", "starting_structure": "a calculated one from the Alexandria database"}, "ground_state": {"method": "r²SCAN", "program": "dft", "energy_above_hull_meV_per_atom": 72}, "notes_on_the_results": {"notes": ["By their coarse meshes of k-points, the list's energies can be several meV off.", "The polarisation is averaged over about 0.1 eV, and is negative since it favours the minority spin.", "The magnetic order is undecided, since a rougher run with opposed spins, which are slight within the atomic spheres, ended near or below parallel spins and wasn't followed up. The values are for the lowest of the other states.", "No state is clearly lower than this one, of those found from seven collinear starts. The list's distances and energies, per Zn, are from rougher runs with fewer k-points, on the structure relaxed from parallel spins. With the two compared states relaxed and with the full k-points, the best other state lies 21 meV per Zn higher. One rougher run, whose opposed spins are slight within the atomic spheres, ended 1.4 meV per Zn above parallel spins, and isn't counted among the other states. So parallel spins may lead by less or not at all.", "The ground state's Fermi level lies about 0.1 eV below a gap of about 5.8 eV, with 1 hole between them for every 18 atoms. It is a half-metal, with its gap in the majority spin."]}}